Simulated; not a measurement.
{"formula": "LiCeZrS4", "space_group": "Imma", "property": "electric field gradients and quadrupole couplings", "method": {"name": "r²SCAN", "program": "dft", "known_error": "In our tests on 74 crystals, none a known magnet or with a U, 83 quadrupole couplings lay typically 10% from the measured ones, but small ones can be far off, and in four salts with nearly degenerate d orbitals Fe's Mössbauer splittings were mostly 1.6 to 3 times too large."}, "notes": ["The gradients are for atoms at rest. Vzz is the tensor's principal value of largest size. A coupling is the size of eQVzz/h, for the isotope's tabulated quadrupole moment Q (Stone, IAEA, INDC(NDS)-0833, 2021). A site's number counts its element's sites in the structure's order.", "Spin–orbit coupling is left out, which can move the gradients at and beside Ce. In our tests it moved some heavy elements' by next to nothing, and Bi's in Bi₂Se₃ by over half.", "The gradients are those of the magnetic state, whose order, uneven filling of the orbitals or slight distortion can give a site a gradient or an asymmetry that the structure's symmetry forbids. Where it makes a site's atoms differ, the largest is given. An NQR line leaves out the hyperfine field of that order, which would split it.", "The remaining notes are on the crystal's structure and ground state.", "r²SCAN leaves the 4f electron of trivalent Ce at the Fermi level, which can make an insulator a metal. A partly filled 4f shell has several states in r²SCAN, and a calculation can end in one that is up to 0.1 eV per atom above the lowest.", "r²SCAN can give a metal moments that are too large, or that the real one lacks, and can choose the wrong order."], "caution": "Some of these results are doubtful; see the notes after them.", "structure": {"cell": {"a": 7.547, "b": 8.215, "c": 11.237}, "sites": [["Li", "4e", 0, 0.25, 0.62], ["Ce", "4a", 0, 0, 0], ["Zr", "4c", 0.25, 0.25, 0.25], ["S", "8h", 0, 0.0312, 0.2518], ["S", "8i", 0.2522, 0.25, 0.0218]], "relaxed_in": "r²SCAN", "starting_structure": "a calculated one from the Alexandria database"}, "values": {"sites": {"Li": {"Vzz_1e21_V_per_m2": 0.03}, "Ce": {"Vzz_1e21_V_per_m2": null}, "Zr": {"Vzz_1e21_V_per_m2": -2.97, "asymmetry": 0.3, "isotope": "91Zr", "quadrupole_coupling_size_MHz": 12.7, "highest_NQR_line_MHz": 3.73}, "S1": {"Vzz_1e21_V_per_m2": -2.61, "asymmetry": 0.12, "isotope": "33S", "quadrupole_coupling_size_MHz": 4.39, "highest_NQR_line_MHz": 2.2}, "S2": {"Vzz_1e21_V_per_m2": 2.13, "asymmetry": 0.02, "isotope": "33S", "quadrupole_coupling_size_MHz": 3.57, "highest_NQR_line_MHz": 1.79}}}, "ground_state": {"method": "r²SCAN", "program": "dft", "energy_above_hull_meV_per_atom": 70, "magnetic_order": "ferromagnetic", "kind_of_order_is_decided_in_this_method": false}, "notes_on_the_results": {"notes": ["In 10²¹ V/m², Vzz comes out as −6.66 (asymmetry 0.63) at Ce. That isn't given as a value, since the f shell may be partly filled, and this calculation can't be relied on for which of its orbitals are filled.", "At Zr, S1 and S2, a coarser mesh of k-points may change the gradient by up to a quarter, or by 0.04 × 10²¹ V/m² where it is small.", "At Li the asymmetry comes out as 0.06, with Vzz along b, and 7Li's coupling and highest NQR line as 0.026 and 0.013 MHz. Only Vzz is given as a value, and it shows only that the gradient is near zero, since in a metal so small a one may be mostly the k-mesh's noise.", "The remaining notes are on the crystal's structure and ground state.", "The magnetic order is undecided, since the lowest states are too close to rank with confidence."]}, "run_times": {"this_property": ["r²SCAN single point with electric field gradients, 2 runs (14 atoms, spin-polarised): 2.2 min (288 k-points) and 3.3 min (576 k-points) on 16 vCPUs (Intel Xeon)."]}}